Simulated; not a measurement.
{"formula": "Y6Sb2TeSe3", "space_group": "C2/m", "property": "orbital make-up of the electronic states", "method": {"name": "r²SCAN+rVV10, with Löwdin's projections of the states", "program": "our DFT code", "known_error": "In our tests on 61 crystals, our DFT code and VASP agreed within 0.05 eV on a centre and 1 point on a share nine times in ten, but another choice of orbitals often changes a share by 10 to 60% of itself, and typically moves a centre by 0.1 eV, or by 0.3 for an early metal's d and 0.7 for a metal's p."}, "notes": ["Our DFT code projects the states on free atoms' orbitals, made orthogonal by Löwdin's method, and our own script averages over energy, so counts and shares are approximate.", "A shell's centre is the mean energy of the middle 80% of its filled states, over all its element's atoms, and its marks are the means around their 10% and 90% points. Its count includes its share of the bonds, so a formally empty shell has one too.", "Energies are from the Fermi level, and states are counted down to −17 eV. A shell may have gaps between its marks, so its centre is a mean and needn't be a level. Weight in a distant band can pull a mark far out, and the centre too.", "Densities of states are of both spins, and are converged to about 5%, except beside narrow peaks and in dips. Those at the Fermi level are averaged over about 0.1 eV, so beside a steep edge they take in its tail.", "The rest of the states lies in shells that aren't named, such as most elements' outer s, or in no orbital, as between the atoms. Most metals' empty p shells aren't projected on, so their neighbours' counts and shares take in part of that weight.", "The d shell of Y is wide enough to take in part of the neighbours' states, so its weight in the filled states and at the Fermi level can be too high.", "These states are calculated without spin–orbit coupling, which would split Sb 5p, Se 4p and Te 5p."], "structure": {"cell": {"a": 18.367, "b": 4.207, "c": 8.434, "beta": 103.38}, "sites": [["Y", "4i", 0.1644, 0, 0.5906], ["Y", "4i", 0.174, 0, 0.0782], ["Y", "4i", 0.497, 0, 0.269], ["Sb", "4i", 0.3342, 0, 0.6686], ["Te", "2a", 0, 0, 0], ["Se", "2c", 0, 0, 0.5], ["Se", "4i", 0.3353, 0, 0.1667]], "relaxed_in": "r²SCAN+rVV10", "starting_structure": "a calculated one from the Alexandria database"}, "values": {"filled_shells": {"Y 4d": {"electrons_per_atom": 2.1, "centre_eV": null, "lower_mark_eV": null, "upper_mark_eV": -0.4}, "Sb 5s": {"electrons_per_atom": 1.5, "centre_eV": -9.98, "lower_mark_eV": -10.4, "upper_mark_eV": -9.1}, "Sb 5p": {"electrons_per_atom": 3.9, "centre_eV": -3.0, "lower_mark_eV": -4.6, "upper_mark_eV": -2.0}, "Te 5s": {"electrons_per_atom": 1.6, "centre_eV": -12.73, "lower_mark_eV": -12.9, "upper_mark_eV": -12.3}, "Te 5p": {"electrons_per_atom": 4.6, "centre_eV": -4.34, "lower_mark_eV": -5.7, "upper_mark_eV": -3.0}, "Se 4p": {"electrons_per_atom": 4.6, "centre_eV": -5.22, "lower_mark_eV": -6.1, "upper_mark_eV": -4.0}}, "states_at_the_fermi_level_per_eV_per_atom": 0.35, "mean_states_per_eV_per_atom_in_ranges_from_the_fermi_level": {"−1.5 to 0 eV": 0.22, "−0.3 to 0 eV": 0.35, "0 to 0.3 eV": 0.43, "0 to 1.5 eV": 0.64}, "shares_at_the_fermi_level_percent": {"Y 4d": 82, "Sb 5p": 5, "Se 4p": 3, "Te 5p": 2, "the rest": 8}, "states_at_the_fermi_level_per_eV_per_atom_of_its_element": {"Y 4d": 0.58, "Sb 5s": 0.003, "Sb 5p": 0.1, "Te 5s": 0.005, "Te 5p": 0.067, "Se 4p": 0.046}}, "ground_state": {"method": "r²SCAN+rVV10", "program": "our DFT code", "energy_above_hull_meV_per_atom": 18, "magnetic_order": "none"}, "repeats": [{"of": "the analysis of the shells", "report": ["Where the record gives no value, any figure that this repeat has for it isn't a value either.", "Our own script projected VASP's r²SCAN+rVV10 states of our DFT code's structure on free atoms' orbitals, made orthogonal by Löwdin's method, so counts and shares are approximate.", "Filled states per atom, of the shells that this analysis covers, with their centre, and in brackets their mean energies around the 10% and the 90% mark: Y 4d, 2.1 electrons at −3.51 eV (−9.38 to −0.39); Sb 5s, 1.4 electrons at −9.99 eV (−10.36 to −8.92); Sb 5p, 3.8 electrons at −2.99 eV (−4.47 to −2.02); Te 5s, 1.6 electrons at −12.72 eV (−12.87 to −12.19); Te 5p, 4.5 electrons at −4.33 eV (−5.67 to −3.01); Se 4p, 4.5 electrons at −5.21 eV (−6.09 to −3.99).", "Energies are from the Fermi level, and states are counted down to −17 eV. A shell may have gaps between its marks, and a little weight in a distant band can pull either one far out. The d shell of Y is wide enough to take in part of its neighbours' states, so its count can be too high."]}, {"of": "the analysis of the Fermi level", "report": ["Where the record gives no value, any figure that this repeat has for it isn't a value either.", "Our own script projected VASP's r²SCAN+rVV10 states of our DFT code's structure on free atoms' orbitals, made orthogonal by Löwdin's method, so counts and shares are approximate.", "States at the Fermi level, per eV and per atom of each element: Y 4d 0.578, Sb 5s 0.004, Sb 5p 0.098, Te 5s 0.005, Te 5p 0.066 and Se 4p 0.047. So the states there are 82% Y 4d, 5% Sb 5p, 2% Te 5p, 3% Se 4p and 8% in other orbitals. The d shell of Y is wide enough to take in part of its neighbours' states, so its share can be too high.", "All the states, of both spins, per eV and atom: 0.353 at the Fermi level. Below it they average 0.346 over 0.3 eV and 0.222 over 1.5 eV, and above it 0.425 and 0.638.", "Within 1.5 eV of the Fermi level, and averaged over about 0.1 eV, that density is highest (1.01) at the upper end of that range. It is lowest (0.069) at the lower end of that range."]}], "notes_on_the_results": {"notes": ["Part of Y 4d lies far down, among the s bands, which pull its lower mark down to −9.4 eV, and can pull its centre too, which comes out at −3.50 eV, so neither is given as a value.", "Within 1.5 eV of the Fermi level the density of states, per eV and atom and averaged over about 0.1 eV, is highest (1.01) at the upper end of that range. Within 1.5 eV of the Fermi level it is lowest (0.070) at the lower end of that range."]}, "run_times": {"this_property": ["Our DFT code, r²SCAN+rVV10 single point with density of states (12 atoms, 405 k-points, 2,048-point k-mesh for the density of states): 2.0 min on 16 vCPUs (AMD EPYC)."]}}